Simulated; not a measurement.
{"formula": "Ca3TeS2", "space_group": "P-3m1", "property": "electronic permittivity and Born charges", "method": {"name": "HSE06 perturbation theory, with the ions held, on the structure from r²SCAN+rVV10", "program": "dft", "known_error": "In our tests of HSE06 on 19 crystals without moments, the electronic permittivity was typically 2% from the measured one, and at worst 35% too low."}, "notes": ["The indices and the reflectance, at normal incidence, hold well below the gap and above the vibrations, and the polarisability is by Clausius and Mossotti's relation. A single permittivity is a mean over directions, and the single index and the reflectance follow from the mean electronic permittivity. The principal indices are listed lowest first, and the birefringence is their spread.", "Tensors have x along a and y in the plane of a and b, and a Born tensor is that of the atom at its site's listed position, with a row for each direction of the field. An element's sites are numbered in the structure's order.", "The structure's stability wasn't tested in HSE06.", "The values leave out spin–orbit coupling.", "The remaining notes are on the crystal's structure and ground state.", "The gap in r²SCAN+rVV10 is typically 20 to 30% too narrow, by our tests.", "With spin–orbit coupling a gap in r²SCAN+rVV10 is usually too narrow, so it needn't be nearer the real one than the gap without."], "caution": "Some of these results are doubtful; see the notes after them.", "values": {"electronic_permittivity": 5.04, "refractive_index": 2.24, "principal_refractive_indices": [2.221, 2.256, 2.256], "birefringence": 0.035, "reflectance_below_the_gap": 0.147, "electronic_polarisability_Å3_per_formula_unit": 21.1, "electronic_permittivity_tensor": [[5.09, 0, 0], [0, 5.09, 0], [0, 0, 4.93]], "born_charges_e": [{"site": "Ca1", "mean": 2.42, "tensor": [[2.37, 0, 0], [0, 2.37, 0], [0, 0, 2.52]]}, {"site": "Ca2", "mean": 2.28}, {"site": "Te", "mean": -2.12, "tensor": [[-2.13, 0, 0], [0, -2.13, 0], [0, 0, -2.1]]}, {"site": "S", "mean": -2.43, "tensor": [[-2.4, 0, 0], [0, -2.4, 0], [0, 0, -2.5]]}]}, "structure": {"cell": {"a": 4.16, "c": 10.266}, "sites": [["Ca", "1a", 0, 0, 0], ["Ca", "2d", "1/3", "2/3", 0.3102], ["Te", "1b", 0, 0, 0.5], ["S", "2d", "1/3", "2/3", 0.8445]], "relaxed_in": "r²SCAN+rVV10", "starting_structure": "a calculated one from the Open Quantum Materials Database"}, "ground_state": {"method": "r²SCAN+rVV10", "program": "dft", "energy_above_hull_meV_per_atom": 46, "magnetic_order": "none"}, "notes_on_the_results": {"notes": ["Those differ slightly, which adds to the error of any difference between the runs, and can by itself fail a check.", "The field's k-mesh was a little too coarse. So HSE06's response is corrected by two thirds of the change that r²SCAN shows from that mesh to a converged one, since HSE06's electronic permittivity changed by about that share in our tests. Uncorrected, the mean electronic permittivity is 4.97."]}, "run_times": {"this_property": ["HSE06 single point (6 atoms, 36 k-points): 7 s on 16 vCPUs (AMD EPYC).", "HSE06 DFPT permittivity and Born charges with their ground state (6 atoms, 36 k-points): 1.8 min on 16 vCPUs (AMD EPYC).", "r²SCAN DFPT permittivity and Born charges with their ground state (6 atoms, 36 k-points): 48 s on 4 vCPUs (Intel Xeon).", "r²SCAN DFPT permittivity and Born charges with their ground state (6 atoms, 144 k-points, further k-points of its own for the field's response): 16 s on 16 vCPUs (AMD EPYC).", "Together these used 38 vCPU-minutes."]}}